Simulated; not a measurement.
{"formula": "BaYPdS3", "space_group": "Cmcm", "property": "electric field gradients and quadrupole couplings", "method": {"name": "r²SCAN", "program": "dft", "known_error": "In our tests on 74 crystals, 83 quadrupole couplings of various elements lay typically 10% from the measured ones, and within 25% four times in five, though small ones can be far off."}, "notes": ["The gradients are for atoms at rest. Vzz is the tensor's principal value of largest size. A coupling is the size of eQVzz/h, for the isotope's tabulated quadrupole moment Q (Stone, IAEA, INDC(NDS)-0833, 2021). A site's number counts its element's sites in the structure's order."], "caution": "Some of these results are doubtful; see the notes after them.", "structure": {"cell": {"a": 3.982, "b": 13.835, "c": 10.255}, "sites": [["Ba", "4c", 0, 0.2518, 0.25], ["Y", "4a", 0, 0, 0], ["Pd", "4c", 0, 0.5226, 0.25], ["S", "4c", 0, 0.9269, 0.25], ["S", "8f", 0, 0.366, 0.559]], "relaxed_in": "r²SCAN", "starting_structure": "a calculated one from the Open Quantum Materials Database"}, "values": {"sites": {"Ba": {"Vzz_1e21_V_per_m2": -2.0, "asymmetry": 0.43, "isotope": "137Ba", "quadrupole_coupling_size_MHz": 11.4, "highest_NQR_line_MHz": 5.88}, "Y": {"Vzz_1e21_V_per_m2": 1.51, "asymmetry": 0.87}, "Pd": {"Vzz_1e21_V_per_m2": null}, "S1": {"Vzz_1e21_V_per_m2": 8.46, "asymmetry": 0.44, "Vzz_axis": "along a", "isotope": "33S", "quadrupole_coupling_size_MHz": 14.2, "highest_NQR_line_MHz": 7.32}, "S2": {"Vzz_1e21_V_per_m2": 5.44, "asymmetry": 0.31, "Vzz_axis": "towards a neighbouring Pd", "isotope": "33S", "quadrupole_coupling_size_MHz": 9.12, "highest_NQR_line_MHz": 4.63}}}, "ground_state": {"method": "r²SCAN", "program": "dft", "energy_above_hull_meV_per_atom": 90, "magnetic_order": "none"}, "notes_on_the_results": {"notes": ["In 10²¹ V/m², Vzz comes out as −8.51 (asymmetry 0.28) at Pd. That isn't given as a value, since it's what is left of large parts that cancel, on which our codes have disagreed.", "By Löwdin's projections, S1's p orbital along the axis of Vzz holds 1.44 electrons, and the two across it 1.61 each on average; S2's p orbital along the axis of Vzz holds 1.54 electrons, and the two across it 1.62 each on average. These counts move charge from anions to cations, so they compare only between sites with like neighbours, and to about 0.03 electron. In our tests an imbalance of under 0.2 electron followed the gradient poorly.", "At Ba and Y, a coarser mesh of k-points may change the gradient by up to a quarter, or by 0.04 × 10²¹ V/m² where it is small.", "Where the asymmetry is near 1, Vzz's sign and axis say little."]}, "run_times": {"this_property": ["r²SCAN single point with electric field gradients, 2 runs (12 atoms): 12 s (320 k-points) and 17 s (800 k-points) on 16 vCPUs (AMD EPYC).", "r²SCAN single point (12 atoms, 320 k-points): 11 s on 16 vCPUs (AMD EPYC).", "Together these used 11 vCPU-minutes."]}}